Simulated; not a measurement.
{"formula": "NaTiGe(PO4)3", "space_group": "R-3", "property": "band gap", "method": {"name": "HSE06, without phonons or spin–orbit coupling, but for the values that name the coupling", "program": "dft"}, "notes": ["HSE06's band edges were sought on its k-mesh, at points where the ground state's bands lie at or near their edges, and where its own levels pointed to a narrower gap. So a place that symmetry doesn't fix is usually taken from those bands, and is only rough.", "Coordinates of k are in the reciprocal axes of the conventional cell."], "values": {"band_gap_eV": 4.92, "gap_type": "indirect, but nearly direct", "valence_top_at": "near k = (0.13, 0.2, 0.73)", "conduction_bottom_at": "zone-boundary point k = (0, 0.5, 1)", "least_direct_gap_eV": 4.93, "least_direct_gap_at": "zone-boundary point k = (0, 0.5, 1)", "band_gap_with_spin_orbit_eV": 4.92}, "structure": {"cell": {"a": 8.274, "c": 21.791}, "sites": [["Na", "3a", 0, 0, 0], ["Na", "3b", 0, 0, 0.5], ["Ti", "6c", 0, 0, 0.144], ["Ge", "6c", 0, 0, 0.3526], ["P", "18f", 0.0037, 0.2889, 0.2526], ["O", "18f", 0.0159, 0.1981, 0.1929], ["O", "18f", 0.0126, 0.8239, 0.0867], ["O", "18f", 0.0597, 0.8483, 0.6934], ["O", "18f", 0.0679, 0.8643, 0.4062]], "relaxed_in": "r²SCAN", "starting_structure": "a calculated one from the Open Quantum Materials Database"}, "ground_state": {"method": "r²SCAN", "program": "dft", "energy_above_hull_meV_per_atom": 2, "band_gap_eV": 3.59, "magnetic_order": "none"}, "notes_on_the_results": {"notes": ["At their nearest, the two edges' k-points lie 0.24 Å⁻¹ apart.", "Spin–orbit coupling doesn't change the gap in r²SCAN on this structure, and so is taken not to change HSE06's."], "on_the_method": {"known_error": "In our tests on 35 oxides of early transition metals to which it gave over 4 eV, HSE06's gap was always wider than the measured one, mostly an edge of absorption, by 1.0 eV on average."}}, "run_times": {"this_property": ["HSE06 single point with band energies (36 atoms, 16 k-points, bands at 3 k-points): 27 s on 16 vCPUs (AMD EPYC).", "r²SCAN+SOC single point with band energies (36 atoms, 3×3×3 k-mesh, with a search for the band edges over many further k-points): 23 s on 16 vCPUs (Intel Xeon).", "Together these used 13 vCPU-minutes.", "Of these, the runs added for a study of the band edges with spin–orbit coupling (methods run: r²SCAN+SOC) used 6.1 vCPU-minutes.", "A calculation may also rest on runs that weren't added for it."]}}